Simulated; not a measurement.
{"formula": "Sr3UO6", "space_group": "P2_1/c", "property": "spontaneous polarisation and its reversal", "method": {"name": "the symmetry of the structure as r²SCAN relaxed it, within 0.03 Å", "program": "dft", "known_error": "A shallow polar well can be lost in this method, as that of SbSI, a real ferroelectric, was in our tests."}, "notes": ["The values leave out spin–orbit coupling.", "The remaining notes are on the crystal's structure and ground state.", "A real form can lie above another if it is made at high pressure or temperature. DFT can also misrank two forms, as r²SCAN puts rutile above anatase, and hcp Co above bcc.", "Where empty 5f levels set the gap, that in r²SCAN can be far narrower than a hybrid functional's, and we haven't tested it against measurement.", "With spin–orbit coupling a gap in r²SCAN is usually too narrow, so it needn't be nearer the real one than the gap without."], "caution": "The crystal's structure or ground state is in some doubt; see the notes after the results.", "values": {"spontaneous_polarisation_μC_per_cm2": 0}, "structure": {"cell": {"a": 6.007, "b": 6.24, "c": 10.473, "beta": 124.58}, "sites": [["Sr", "2a", 0, 0, 0], ["Sr", "4e", 0.2284, 0.0508, 0.7437], ["U", "2d", 0.5, 0, 0.5], ["O", "4e", 0.1675, 0.1767, 0.4491], ["O", "4e", 0.2499, 0.7265, 0.4239], ["O", "4e", 0.3935, 0.0613, 0.275]], "relaxed_in": "r²SCAN", "starting_structure": "a calculated one from the Materials Project"}, "ground_state": {"method": "r²SCAN", "program": "dft", "energy_above_hull_meV_per_atom": 6, "magnetic_order": "none"}, "notes_on_the_results": {"notes": ["The polar starting structure relaxes into one that isn't polar, and so has nothing to reverse.", "The remaining notes are on the crystal's structure and ground state.", "The crystal's relaxation began in space group P2_1 with 20 atoms in the primitive cell, and ended within 0.03 Å of the higher symmetry of space group P2_1/c.", "The crystal lies 6 meV per atom above another structure of this formula, one built by analogy with a form of Ca₃UO₆, in space group R-3."]}}